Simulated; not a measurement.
{"formula": "K2AgCuF6", "space_group": "Fm-3m", "property": "relaxed structure and formation energy", "method": {"name": "r²SCAN+U (U = 3 eV on Cu)", "program": "dft", "known_error": "On oxides, oxysalts and halides of mono- and divalent Cu in our tests, each left out of the fit of its elements' energies, it missed measured formation enthalpies by 0.02 eV per atom on average. Its competing phases and elements may have used any of our builds. Put on one zero, their energies agreed within 0.13 meV per atom in nine of ten, but about one magnetic run in fifty ended in another state."}, "notes": ["A learned potential took the relaxation's first steps, and DFT finished it. No distortion of lower symmetry was looked for, except any that an order of spins or orbitals brings, so the crystal may be unstable against one.", "The hull is built from a list of measured and predicted phases of these elements, in the same method. Most of those were relaxed by a learned potential and then loosely by DFT, which in a few left the potential's cell as it was.", "The energies of the metals with a U, and of O₂, F₂ and Cl₂, each have a shift that is fitted to measured formation enthalpies.", "The formation energy is relative to bcc K, fcc Ag, Cu's fitted energy and F₂'s fitted energy.", "Its gap is called direct or indirect in the zone of the magnetic cell, which is 4 times as large as the crystal's primitive cell and folds its bands.", "In our tests on five chlorides and bromides, the gap in r²SCAN with a U was up to 1.5 eV too narrow. We have tested no fluoride, whose gap may be several eV too narrow.", "r²SCAN+U can choose the wrong magnetic order, or give one to a crystal that really has none.", "Where Cu is beyond divalent, the gap and the moments can be false: r²SCAN with a U gave both to LaCuO₃, whose films are paramagnetic metals (Wang et al., arXiv:2504.07369, 2025)."], "structure": {"cell": {"a": 8.357}, "sites": [["K", "8c", 0.25, 0.25, 0.25], ["Ag", "4a", 0, 0, 0], ["Cu", "4b", 0.5, 0.5, 0.5], ["F", "24e", 0.2697, 0, 0]], "relaxed_in": "r²SCAN+U (U = 3 eV on Cu)", "before_relaxation": {"source": "a calculated one from the Open Quantum Materials Database", "space_group": "Fm-3m", "cell": {"a": 8.237}, "sites": [["K", "8c", 0.25, 0.25, 0.25], ["Ag", "4a", 0, 0, 0], ["Cu", "4b", 0.5, 0.5, 0.5], ["F", "24e", 0.2638, 0, 0]]}}, "values": {"formation_energy_eV_per_atom": -2.219, "energy_above_hull_meV_per_atom": 18, "band_gap_eV": 0.47, "gap_is_direct": false, "least_direct_gap_eV": 0.59, "density_g_per_cm3": 4.14, "volume_Å3_per_atom": 14.59, "magnetic_order": "antiferromagnetic", "kind_of_order_is_decided_in_this_method": true, "net_moment_μB_per_formula_unit": 0.0, "dimensions_of_bonding": 3, "is_polar": false, "nearest_neighbours_Å": {"Cu–F": 1.92, "Ag–F": 2.25, "K–F": 2.96}, "neighbours": {"K": "12 F at 2.96 Å [KF₁₂ cuboctahedron]", "Ag": "6 F at 2.25 Å [AgF₆ octahedron]", "Cu": "6 F at 1.92 Å [CuF₆ octahedron]", "F": "1 Cu at 1.92 Å, 1 Ag at 2.25 Å (Cu–F–Ag 180°) and 4 K at 2.96 Å"}, "shortest_distances_of_other_pairs_Å": {"K–Ag": 3.62, "K–Cu": 3.62}, "lowest_mixture_of_other_formulas": [{"formula": "KAgF3", "space_group": "Pnma", "share_of_atoms": 0.5, "formation_energy_eV_per_atom": -2.057, "structure_is_from": "the Materials Project"}, {"formula": "KCuF3", "space_group": "I4/mcm", "share_of_atoms": 0.5, "formation_energy_eV_per_atom": -2.417, "structure_is_from": "the Materials Project"}], "energy_above_that_mixture_meV_per_atom": 18}, "notes_on_the_results": {"notes": ["Through its 6 F, Ag shares corners with 6 Cu. Through its 6 F, Cu shares corners with 6 Ag. That count leaves out K.", "Another structure of this formula, one from OQMD in space group P2_1/c, lies 12 meV per atom below the crystal. That structure has a formation energy of −2.230 eV per atom and 14.6 Å³ per atom, and is listed with 20 atoms in its primitive cell. On its own mesh of k-points, that structure's gap is 0.6 eV in r²SCAN+U (a full calculation may find another magnetic order, and a gap that differs by about 1 eV).", "Occupations of the d shells' natural orbitals, out of 1 for each spin, with U = 3 eV on Cu: Cu, majority 0.99 × 5 and minority 1.00 × 3, 0.54, 0.49.", "The search for the ground state also went on from the structure and moments of another calculation of this crystal, which had ended lower than its usual starts, and whose times aren't counted here."]}, "run_times": {"relaxation_and_ground_state": ["The learned potential PET-MAD, first guess at the structure, which DFT may not use (10 atoms): 12 s on 4 vCPUs (AMD EPYC).", "r²SCAN+U single point, 16 runs: from 4 s (10 atoms, 5×5×5 k-mesh, light settings) to 45 s (10 atoms, 4×4×4 k-mesh, spin-polarised) on 4 vCPUs, summing to 4.7 min.", "r²SCAN+U single point (20 atoms, 196 k-points, spin-polarised): 17 s on 16 vCPUs (Intel Xeon).", "r²SCAN+U search for the lowest filling of the orbitals, 2 runs (16 k-points, spin-polarised, light settings): 14 s (20 atoms) and 57 s (10 atoms) on 4 vCPUs (Intel Xeon).", "r²SCAN+U relaxation (10 atoms, 5×5×5 k-mesh, spin-polarised, 4 steps): 10 s on 4 vCPUs (AMD EPYC).", "r²SCAN+U single point (10 atoms, 5×5×5 k-mesh, spin-polarised, light settings): 7 s on 4 vCPUs (AMD EPYC).", "r²SCAN+U single point, 3 runs (40 atoms, 75 k-points, spin-polarised): 28 to 37 s each on 16 vCPUs (Intel Xeon), summing to 96 s.", "r²SCAN+U relaxation, 2 runs (40 atoms, 32 k-points, spin-polarised): 31 s (4 steps) and 36 s (6 steps) on 16 vCPUs (Intel Xeon).", "r²SCAN+U single point with band energies (40 atoms, 75 k-points, bands at 40 k-points, spin-polarised): 47 s on 16 vCPUs (Intel Xeon).", "r²SCAN+U single point with band energies, 2 runs (40 atoms, 75 k-points, spin-polarised): 1.8 min (bands at 11 k-points) and 2.7 min (bands at 24 k-points) on 4 vCPUs (Intel Xeon).", "Together these used 1.7 vCPU-hours."]}}